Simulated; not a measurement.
{"formula": "EuInF6", "space_group": "Fm-3m", "property": "orbital make-up of the electronic states", "method": {"name": "r²SCAN, with Löwdin's projections of the states", "program": "our DFT code", "known_error": "In our tests on 61 crystals, our DFT code and VASP agreed within 0.05 eV on a centre and 1 point on a share nine times in ten, but another choice of orbitals often changes a share by 10 to 60% of itself, and typically moves a centre by 0.1 eV, or by 0.3 for an early metal's d and 0.7 for a metal's p."}, "notes": ["Our DFT code projects the states on free atoms' orbitals, made orthogonal by Löwdin's method, and our own script averages over energy, so counts and shares are approximate.", "A shell's centre is the mean energy of the middle 80% of its filled states, over all its element's atoms, and its marks are the means around their 10% and 90% points. Its count includes its share of the bonds, so a formally empty shell has one too.", "What a shell has below the lowest energy that is counted, as in the 2s bands of N, O and F, is left out, so its count can be short.", "Energies are from the valence-band top, and states are counted down to −12 eV, or −17 for In 5s. A shell may have gaps between its marks, so its centre is a mean and needn't be a level. Weight in a distant band can pull a mark far out, and the centre too.", "The shares of the highest filled and the lowest empty state are means over any states that are degenerate with them. Those within 0.3 eV can differ, since a flatter band nearby can outweigh that state.", "The rest of the states lies in shells that aren't named, such as most elements' outer s, or in no orbital, as between the atoms. Most metals' empty p shells aren't projected on, so their neighbours' counts and shares take in part of that weight.", "The d shell of Eu is wide enough to take in part of the neighbours' states, so its weight in the filled states can be too high.", "These states are calculated without spin–orbit coupling, which would split Eu 4f and In 5p.", "The remaining notes are on the crystal's structure and ground state.", "r²SCAN puts Eu's filled 4f levels too high, which narrows the gap of a compound of divalent Eu or closes it, and its volume can be 5% too small. It also binds trivalent Eu too weakly, by about 0.6 eV for each Eu atom beyond its usual error, in our test against measurement.", "Beside the open 4f shell of trivalent Ce, Eu or Yb, the gap in r²SCAN usually opens at the 4f levels, and was 4 to 8 times too narrow in our tests on five oxides.", "r²SCAN can choose the wrong magnetic order, or give one to a crystal that really has none."], "caution": "The crystal's structure or ground state is in some doubt; see the notes after the results.", "values": {"filled_shells": {"Eu 5d": {"electrons_per_atom": 0.9, "centre_eV": -2.96, "lower_mark_eV": -4.3, "upper_mark_eV": -2.4}, "Eu 4f": {"electrons_per_atom": 6.1, "centre_eV": -0.63, "lower_mark_eV": -1.9, "upper_mark_eV": -0.1}, "In 5s": {"electrons_per_atom": 0.4, "centre_eV": -5.39, "lower_mark_eV": -5.6, "upper_mark_eV": -5.1}, "In 5p": {"electrons_per_atom": 0.5, "centre_eV": -3.76, "lower_mark_eV": -4.2, "upper_mark_eV": -2.5}, "F 2p": {"electrons_per_atom": 5.5, "centre_eV": -2.52, "lower_mark_eV": -4.1, "upper_mark_eV": -1.8}}, "shares_within_0.3_eV_of_the_valence_band_top_percent": {"Eu 4f": 90, "F 2p": 9, "the rest": 1}, "shares_within_0.3_eV_of_the_conduction_band_bottom_percent": {"Eu 4f": 92, "F 2p": 6, "the rest": 1}, "shares_of_the_highest_filled_state_percent": {"Eu 4f": 84, "F 2p": 14, "the rest": 2}, "shares_of_the_lowest_empty_state_percent": {"Eu 4f": 96, "F 2p": 2, "In 5s": 1, "the rest": 2}, "other_spins_edge_below_the_valence_band_top_eV": 1.67, "other_spins_edge_above_the_conduction_band_bottom_eV": 3.72, "top_and_bottom_have_opposite_spins": false}, "structure": {"cell": {"a": 8.604}, "sites": [["Eu", "4a", 0, 0, 0], ["In", "4b", 0.5, 0.5, 0.5], ["F", "24e", 0.2589, 0, 0]], "relaxed_in": "r²SCAN", "starting_structure": "a calculated one from the Alexandria database"}, "ground_state": {"method": "r²SCAN", "program": "our DFT code", "energy_above_hull_meV_per_atom": 68, "magnetic_order": "ferromagnetic", "kind_of_order_is_decided_in_this_method": false}, "notes_on_the_results": {"notes": ["The remaining notes are on the crystal's structure and ground state.", "Its Eu has a moment of about 6 μB, which marks it as trivalent, or nearly so. The real trivalent ion has no moment in its ground state, since its orbital moment, which is left out here, cancels its spin. r²SCAN also puts its one empty majority-spin 4f level at or just above the Fermi level, which closes any real gap or makes it far too narrow.", "The magnetic order is undecided, since the lowest states are too close to rank with confidence.", "The gap depends on the order: in r²SCAN and on the same k-points, another state, with opposed spins and no net moment, has a gap that is 0.07 eV wider.", "A distortion to a lower symmetry strains the crystal by up to 1.6% and shifts atoms by up to 0.02 Å, which is averaged out in the structure that is given."]}, "run_times": {"this_property": ["Our DFT code, r²SCAN single point with density of states (8 atoms, 6×6×6 k-mesh, 11×11×11 k-mesh for the density of states, spin-polarised): 27 s on 16 vCPUs (Intel Xeon)."]}}